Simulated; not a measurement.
{"material": "amorphous Nb₀.₆Al₀.₄O₂.₁ on GaN", "family": "amorphous insulators on GaN and silicon carbide", "design": {"channel": "GaN", "host": "Nb", "guest": "Al", "share": 0.4, "nitrogen": 0}, "what": "one cell of amorphous Nb₀.₆Al₀.₄O₂.₁", "formula": "Al14Nb20O71", "method": "Quenched from the melt with the learned potential PET-MAD, which also gave the vibrations, and relaxed with its cell in r²SCAN (our DFT code). The gap with vibrations is from one snapshot, so its difference from the gap at rest is noisy. A gap is at Γ. It passes over one filled level for every 20 anions, and up to as many empty ones that are spread over fewer than ten atoms. Our DFT code is version 0.2.0, and VASP is version 6.6.1, in our patched build r10. PET-MAD gives forces in two ways, as the gradient of its energy and by a quicker direct prediction, which needn't agree with it. This cell was quenched with the gradient, and the glasses in the method's own check against measurements with the direct forces. The optical permittivity is from r²SCAN in VASP.", "check_against_measurements": {"summary": "Barriers for holes were compared with 18 photoemission values from three groups, mostly of simple oxides on GaN. A change of insulator within one group's values was 0.63 eV off, against 1.03 eV for predicting no change, but among the metal oxides alone it was hardly better than predicting no change. Barriers for electrons failed the same check (1.6 eV off, no better than no change), and oxynitrides, the interface's own dipole and the other properties are unchecked.", "properties": {"barrier for holes": {"bar": "missed, with an error in a change of 0.63 eV, where 0.5 was allowed and predicting no change gives 1.03", "least_change_taken_as_resolved": "0.65 eV"}}, "failed": {"barrier for electrons": "an error in a change of 1.63 eV, against a bar of 0.50 and 1.60 for predicting no change"}}, "known_limit": "Against 12 measured cases on GaN and SiC, ten of this method's conduction edges were within about 0.8 eV, as often high as low. MgO's was about 3 eV too low, and that of an oxide of Al and Ti 1.5 eV too high. So a change in the barrier for electrons between insulators was no better than predicting none.", "caveats": ["By our own rule, a cell is partly crystallised if its cations' strongest Bragg peak is over half a perfect crystal's. Glassy ones have 0.15 to 0.4 of it, and some lie between.", "The hybrid's gaps of these glasses can miss those of real films by about 2 eV either way. Silica's is 9.9 eV against a measured 8.9 (Afanas'ev and Stesmans, 2000), and MgO's barriers on GaN are 2.3 eV for holes and 0.1 for electrons, against a measured 1.2 and 2.8 (Supardan and colleagues, 2019)."], "quench_ps": 13.8, "partly_crystallised": false, "density_g_cm3": 3.254, "optical_permittivity_zz": 3.048, "gap_ev": {"r2scan": 3.775, "hse06": 4.842, "dielectric_dependent_pbe0": 6.342, "dielectric_dependent_pbe0_with_vibrations": 6.022}, "cations": {"Al": {"anions_around": 4.143, "median_bond_angstrom": 1.769}, "Nb": {"anions_around": 4.85, "median_bond_angstrom": 1.904}}, "largest_force_left_ev_angstrom": 0.018, "structure_from_learned_potential": {"lattice_angstrom": [[12.02, 0.0, 0.0], [0.0, 12.02, 0.0], [0.0, 0.0, 12.02]], "sites_fractional": [["O", 0.7782, 0.4959, 0.7658], ["O", 0.9869, 0.7167, 0.8562], ["O", 0.2518, 0.5045, 0.0996], ["O", 0.5667, 0.4837, 0.6364], ["O", 0.1298, 0.6311, 0.5499], ["O", 0.8893, 0.2483, 0.0607], ["Al", 0.0416, 0.4011, 0.8347], ["Nb", 0.6354, 0.4396, 0.7607], ["Nb", 0.294, 0.7945, 0.3069], ["Al", 0.1692, 0.0099, 0.1759], ["Al", 0.7853, 0.988, 0.8026], ["Al", 0.7968, 0.3393, 0.1299], ["Nb", 0.1856, 0.2496, 0.3354], ["O", 0.4159, 0.1094, 0.2079], ["O", 0.1834, 0.1035, 0.2867], ["O", 0.7994, 0.8512, 0.7536], ["Nb", 0.2878, 0.8883, 0.9586], ["O", 0.5497, 0.3205, 0.834], ["O", 0.2831, 0.4958, 0.6356], ["Nb", 0.4284, 0.2263, 0.8128], ["O", 0.6586, 0.0974, 0.58], ["O", 0.5417, 0.6324, 0.0569], ["O", 0.7707, 0.2623, 0.4507], ["Al", 0.2859, 0.6448, 0.5594], ["O", 0.3185, 0.6585, 0.2414], ["O", 0.9022, 0.0502, 0.8873], ["O", 0.6896, 0.2566, 0.1903], ["O", 0.953, 0.5209, 0.4164], ["O", 0.8275, 0.3952, 0.2598], ["O", 0.4902, 0.7541, 0.8295], ["Nb", 0.7773, 0.2029, 0.5989], ["Nb", 0.9162, 0.0979, 0.0408], ["O", 0.2686, 0.4925, 0.4057], ["Nb", 0.9824, 0.1425, 0.7452], ["O", 0.6328, 0.4669, 0.4168], ["O", 0.6639, 0.8648, 0.041], ["O", 0.2722, 0.0154, 0.0703], ["O", 0.577, 0.9387, 0.4475], ["Al", 0.2816, 0.4611, 0.78], ["O", 0.996, 0.4851, 0.7244], ["O", 0.9156, 0.8436, 0.0586], ["O", 0.9344, 0.2313, 0.6199], ["O", 0.1805, 0.8757, 0.2361], ["Nb", 0.9047, 0.5925, 0.8202], ["O", 0.8333, 0.074, 0.6948], ["O", 0.2703, 0.7573, 0.4495], ["O", 0.2559, 0.2733, 0.4713], ["Al", 0.3962, 0.8173, 0.7299], ["O", 0.7579, 0.8575, 0.2774], ["O", 0.4597, 0.1253, 0.6985], ["Al", 0.6797, 0.845, 0.4008], ["O", 0.3874, 0.1695, 0.9478], ["O", 0.3129, 0.9094, 0.812], ["Nb", 0.4474, 0.6487, 0.9285], ["O", 0.4875, 0.8981, 0.6513], ["O", 0.5953, 0.5447, 0.878], ["O", 0.0427, 0.0563, 0.1119], ["O", 0.6254, 0.0429, 0.2731], ["O", 0.7576, 0.6662, 0.1346], ["O", 0.0853, 0.6675, 0.0506], ["Al", 0.2399, 0.4087, 0.5244], ["O", 0.5725, 0.0929, 0.0513], ["O", 0.787, 0.648, 0.9163], ["O", 0.9682, 0.4906, 0.9322], ["O", 0.3285, 0.7388, 0.9904], ["O", 0.6559, 0.0071, 0.8518], ["Nb", 0.3237, 0.4913, 0.2555], ["Nb", 0.6871, 0.5804, 0.0161], ["Nb", 0.6699, 0.3277, 0.3496], ["Nb", 0.7784, 0.8206, 0.1307], ["O", 0.4456, 0.9449, 0.9917], ["O", 0.1331, 0.8776, 0.9659], ["Al", 0.0255, 0.7838, 0.9816], ["Nb", 0.5769, 0.5946, 0.4986], ["O", 0.7866, 0.8421, 0.5052], ["Al", 0.4153, 0.0785, 0.0617], ["O", 0.045, 0.3119, 0.333], ["Al", 0.9634, 0.4302, 0.3002], ["O", 0.0224, 0.2604, 0.8427], ["O", 0.2651, 0.3352, 0.2372], ["O", 0.7934, 0.0463, 0.1164], ["Al", 0.6662, 0.116, 0.157], ["O", 0.4176, 0.0767, 0.468], ["O", 0.4172, 0.8939, 0.2922], ["Nb", 0.5181, 0.0275, 0.5789], ["O", 0.0963, 0.0655, 0.7091], ["O", 0.7319, 0.4381, 0.0453], ["O", 0.0959, 0.4063, 0.5527], ["O", 0.6244, 0.7085, 0.4057], ["O", 0.6564, 0.6788, 0.6223], ["O", 0.4645, 0.4636, 0.2521], ["Nb", 0.481, 0.0364, 0.3258], ["O", 0.5571, 0.2392, 0.3705], ["O", 0.3168, 0.3186, 0.7668], ["O", 0.8994, 0.6509, 0.6485], ["Nb", 0.7854, 0.7602, 0.6319], ["Nb", 0.0171, 0.5353, 0.5587], ["Al", 0.5884, 0.9691, 0.9698], ["O", 0.3763, 0.5333, 0.8614], ["O", 0.314, 0.7182, 0.6775], ["O", 0.712, 0.3017, 0.6885], ["O", 0.4303, 0.6143, 0.5018], ["O", 0.0295, 0.4715, 0.1694], ["O", 0.1686, 0.4554, 0.8801], ["Nb", 0.1098, 0.5198, 0.0472]]}, "structure_after_r2scan": {"lattice_angstrom": [[12.1, 0.215, 0.233], [0.215, 12.043, -0.09], [0.233, -0.09, 11.818]], "sites_fractional": [["O", 0.7822, 0.4872, 0.771], ["O", 0.9858, 0.7138, 0.856], ["O", 0.2546, 0.5034, 0.0932], ["O", 0.5722, 0.4913, 0.6432], ["O", 0.134, 0.6322, 0.5483], ["O", 0.8857, 0.2357, 0.0589], ["Al", 0.0446, 0.4008, 0.8302], ["Nb", 0.6411, 0.4375, 0.7635], ["Nb", 0.3007, 0.7849, 0.2986], ["Al", 0.1607, 0.0064, 0.1827], ["Al", 0.7874, 0.9925, 0.804], ["Al", 0.7971, 0.337, 0.1297], ["Nb", 0.1908, 0.248, 0.3318], ["O", 0.4002, 0.1, 0.2203], ["O", 0.1748, 0.1, 0.294], ["O", 0.7973, 0.8531, 0.7579], ["Nb", 0.2836, 0.8944, 0.9626], ["O", 0.5564, 0.3228, 0.8445], ["O", 0.287, 0.4972, 0.6316], ["Nb", 0.4359, 0.2331, 0.8247], ["O", 0.6607, 0.0889, 0.579], ["O", 0.5393, 0.6389, 0.0655], ["O", 0.7641, 0.2505, 0.4398], ["Al", 0.2878, 0.6471, 0.5582], ["O", 0.3308, 0.6466, 0.2357], ["O", 0.9048, 0.0488, 0.8842], ["O", 0.6858, 0.2599, 0.19], ["O", 0.9589, 0.5241, 0.4126], ["O", 0.8334, 0.3924, 0.2573], ["O", 0.4895, 0.7505, 0.8311], ["Nb", 0.7777, 0.1954, 0.5892], ["Nb", 0.9109, 0.0842, 0.0444], ["O", 0.2806, 0.4853, 0.3971], ["Nb", 0.9813, 0.1418, 0.7358], ["O", 0.6408, 0.4741, 0.418], ["O", 0.654, 0.8678, 0.0429], ["O", 0.2604, 0.0248, 0.0707], ["O", 0.5746, 0.9336, 0.4483], ["Al", 0.2871, 0.4663, 0.7779], ["O", 0.9996, 0.4861, 0.721], ["O", 0.9094, 0.8519, 0.0501], ["O", 0.9315, 0.226, 0.6073], ["O", 0.1887, 0.8699, 0.2298], ["Nb", 0.9043, 0.5928, 0.821], ["O", 0.8351, 0.0727, 0.6915], ["O", 0.2717, 0.7552, 0.4441], ["O", 0.2609, 0.2708, 0.467], ["Al", 0.3997, 0.8166, 0.7312], ["O", 0.7535, 0.8645, 0.2752], ["O", 0.465, 0.1254, 0.7112], ["Al", 0.6823, 0.8411, 0.4038], ["O", 0.3821, 0.1832, 0.9607], ["O", 0.3131, 0.912, 0.8136], ["Nb", 0.4468, 0.65, 0.9342], ["O", 0.4949, 0.898, 0.6587], ["O", 0.5938, 0.5453, 0.8845], ["O", 0.031, 0.0451, 0.1247], ["O", 0.613, 0.058, 0.2825], ["O", 0.7553, 0.6721, 0.1341], ["O", 0.0827, 0.6687, 0.0512], ["Al", 0.2478, 0.4084, 0.5195], ["O", 0.5604, 0.0972, 0.0594], ["O", 0.7797, 0.6498, 0.9136], ["O", 0.9676, 0.4913, 0.9317], ["O", 0.33, 0.7473, 0.0002], ["O", 0.6581, 0.0176, 0.8581], ["Nb", 0.3341, 0.4787, 0.2439], ["Nb", 0.6834, 0.5818, 0.0206], ["Nb", 0.6612, 0.3298, 0.3503], ["Nb", 0.7718, 0.8253, 0.1258], ["O", 0.4398, 0.9526, 0.9918], ["O", 0.1306, 0.8767, 0.9653], ["Al", 0.0257, 0.784, 0.9797], ["Nb", 0.5794, 0.5985, 0.5034], ["O", 0.7881, 0.8402, 0.505], ["Al", 0.4038, 0.0836, 0.0689], ["O", 0.0519, 0.315, 0.3315], ["Al", 0.9648, 0.429, 0.2962], ["O", 0.0264, 0.2609, 0.8292], ["O", 0.2717, 0.3263, 0.2258], ["O", 0.7804, 0.0427, 0.1155], ["Al", 0.6558, 0.121, 0.1598], ["O", 0.4166, 0.0745, 0.4772], ["O", 0.4241, 0.8792, 0.289], ["Nb", 0.5206, 0.0272, 0.5857], ["O", 0.0928, 0.0602, 0.6916], ["O", 0.7342, 0.4398, 0.0475], ["O", 0.1037, 0.4094, 0.547], ["O", 0.6289, 0.7078, 0.4071], ["O", 0.6549, 0.6863, 0.6278], ["O", 0.4752, 0.4458, 0.2345], ["Nb", 0.4724, 0.0237, 0.3317], ["O", 0.5435, 0.263, 0.3901], ["O", 0.3301, 0.3251, 0.768], ["O", 0.8971, 0.6488, 0.6488], ["Nb", 0.7834, 0.7614, 0.6347], ["Nb", 0.0221, 0.5389, 0.5546], ["Al", 0.582, 0.9751, 0.9722], ["O", 0.372, 0.5417, 0.8629], ["O", 0.3182, 0.7227, 0.6751], ["O", 0.7096, 0.2986, 0.6801], ["O", 0.433, 0.6133, 0.4989], ["O", 0.0332, 0.4692, 0.1644], ["O", 0.1687, 0.4562, 0.8758], ["Nb", 0.1141, 0.5206, 0.0429]]}, "run_times": ["r²SCAN and HSE06 on the channel's crystal in our DFT code (4 atoms): 11 s on 16 vCPUs (Intel Xeon).", "melt and quench of the insulator on the channel with PET-MAD, 10 runs (289 atoms): 670 to 1,972 s each on 16 vCPUs (AMD EPYC, Intel Xeon).", "r²SCAN relaxation of the stack in our DFT code, 10 runs (379 atoms): 391 to 1,226 s each on 16 vCPUs (AMD EPYC, Intel Xeon).", "melt, quench and vibrations of the glass with PET-MAD, on its energy's gradient, 6 runs (105 atoms): 3,026 to 4,786 s each on 4 vCPUs (AMD EPYC).", "r²SCAN relaxation of the glass in our DFT code, 6 runs (105 atoms): 256 to 682 s each on 16 vCPUs (AMD EPYC, Intel Xeon).", "levels of the glass in our DFT code, once with HSE06 and twice with dielectric-dependent PBE0, 6 runs (105 atoms): 210 to 776 s each on 16 vCPUs (AMD EPYC, Intel Xeon)."]}